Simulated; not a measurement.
{"formula": "WO3", "space_group": "P2_12_12_1", "property": "surface energy and band edges", "of": {"face": "(0 1 0)", "termination": "half a plane of WO, with O at 1.13 Å beneath it as cut"}, "method": {"name": "r²SCAN on a slab, with HSE06 for the band edges that are marked so", "program": "dft", "known_error": "In our tests on ten faces, ionisation energies were on average 0.4 eV off in HSE06 and 0.8 in r²SCAN, and up to 1.1 and 1.7 too low (MgO), and seven faces' affinities 0.3 and 0.4 eV off on average, and up to 0.9 and 1.2; the surface energy is untested."}, "notes": ["The band edges are the crystal's own, and leave out the face's states in the gap.", "The cut leaves half of one plane on each side, and a face that ends in a whole plane can have very different values.", "The cut breaks 14.9 W–O (1.82 to 2.18 Å) bonds per nm², for the two new faces together.", "The slab is bare and stoichiometric. A learned potential (PET-OMat) chose its cut and starting positions, from which r²SCAN relaxed it, with its middle held. A reconstruction may have been missed.", "The values leave out spin–orbit coupling.", "The remaining notes are on the crystal's structure and ground state.", "The gap in r²SCAN is typically 20 to 30% too narrow, by our tests."], "caution": "Some of these results are doubtful; see the notes after them.", "structure": {"cell": {"a": 5.196, "b": 5.287, "c": 7.736}, "sites": [["W", "4a", 0.2348, 0.0028, 0.0361], ["O", "4a", 0.0364, 0.2873, 0.0329], ["O", "4a", 0.0306, 0.2789, 0.467], ["O", "4a", 0.1845, 0.0078, 0.7559]], "relaxed_in": "r²SCAN", "starting_structure": "a calculated one from the Alexandria database", "slab": {"atoms": 48, "thickness_A": 15.9, "surface_cell": {"a": 5.2, "b": 7.74, "gamma": 90.0}}}, "values": {"surface_energy_J_per_m2": 0.64, "ionisation_energy_eV": 8.76, "electron_affinity_eV": 6.54, "ionisation_energy_hse06_eV": 9.55, "electron_affinity_hse06_eV": 6.44, "gap_at_face_eV": 2.12, "filled_surface_states_above_valence_top_eV": 0.11, "tensile_surface_stress_averaged_over_directions_N_per_m": 0.7, "outer_atoms_move_out_from_slab_middle_A": {"O": 0.77, "W": -0.95}}, "measured": ["Measured on WO3 (P21/c): electron affinity 6.4 eV."], "ground_state": {"method": "r²SCAN", "program": "dft", "energy_above_hull_meV_per_atom": 0, "magnetic_order": "none"}, "notes_on_the_results": {"notes": ["Relaxing forms new W–O bonds of 1.89 Å in place of severed ones.", "It moves W atoms by up to 1.8 Å, so the values are of a face that has rearranged, and may no longer end as it was cut.", "The surface energy isn't converged with thickness: a thinner slab gives 0.73 J/m²."]}, "run_times": {"this_property": ["The learned potential PET-OMat, first guess at the structure, which DFT may not use (16 atoms): 14 s on 4 vCPUs (AMD EPYC).", "The learned potential PET-OMat, screening and relaxations of candidate slabs, 3 runs (at most 128 atoms): from 2.9 min (1 face) to 17 min (12 faces) on 16 vCPUs (AMD EPYC), summing to 23 min.", "r²SCAN relaxation in a fixed cell, 6 runs (cell with vacuum): from 20 s (32 atoms, 12 k-points, 8 steps) to 44 s (48 atoms, 16 k-points, 8 steps) on 16 vCPUs (AMD EPYC), summing to 3.2 min.", "r²SCAN single point, 9 runs: from 13 s (16 atoms, 60 k-points) to 41 s (32 atoms, 16 k-points, cell with vacuum) on 4 vCPUs (AMD EPYC), summing to 3.8 min.", "r²SCAN single point, 3 runs (48 atoms, cell with vacuum): from 18 s (16 k-points) to 23 s (12 k-points) on 16 vCPUs (AMD EPYC), summing to 63 s.", "r²SCAN single point with band energies, 3 runs (48 atoms, cell with vacuum): from 45 s to 57 s (both of those: 12 k-points, bands at 22 k-points) on 16 vCPUs (AMD EPYC), summing to 2.6 min.", "r²SCAN single point with band energies, 2 runs (16 atoms, bands at 1 k-point): 10 s (32 k-points) and 12 s (54 k-points) on 4 vCPUs (AMD EPYC).", "HSE06 single point with band energies (16 atoms, 54 k-points, bands at 4 k-points): 21 s on 16 vCPUs (AMD EPYC).", "HSE06 single point, 3 runs (32 atoms, cell with vacuum): from 33 s (9 k-points) to 43 s (6 k-points) on 16 vCPUs (AMD EPYC), summing to 1.9 min.", "Together these used 8.8 vCPU-hours.", "These runs were for 3 cuts of its faces together."]}}